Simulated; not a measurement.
{"formula": "RbTlSnCl6", "space_group": "P-31c", "property": "relaxed structure and formation energy", "method": {"name": "r²SCAN+rVV10", "program": "our DFT code"}, "notes": ["A learned potential took the relaxation's first steps, and DFT finished it. No distortion of lower symmetry was looked for, except any that an order of spins or orbitals brings, so the crystal may be unstable against one.", "The values with spin–orbit coupling rest on a further run, with no atom moved. All the others leave it out. In our tests on six compounds, our DFT code and VASP differed by 0.01 eV per atom on average in the coupling's effect on the formation energy.", "The hull is built from a list of measured and predicted phases of these elements, in the same method. Most of those were relaxed by a learned potential and then loosely by DFT, which in a few left the potential's cell as it was.", "Without spin–orbit coupling, which lowers free atoms of Tl, Pb, Bi and Po, the cohesive energy is too high.", "The formation energy is relative to bcc Rb, hcp Tl, grey Sn and Cl₂ molecules.", "Our list of phases has no other structure of this formula, so none was compared.", "Without spin–orbit coupling, the gap in r²SCAN+rVV10 of a halide of Tl or Pb is typically about 10% too narrow."], "values": {"formation_energy_eV_per_atom": -1.48, "energy_above_hull_meV_per_atom": 92, "cohesive_energy_eV_per_atom": 3.09, "band_gap_eV": 2.92, "gap_is_direct": false, "least_direct_gap_eV": 3.07, "density_g_per_cm3": 3.61, "volume_Å3_per_atom": 31.75, "magnetic_order": "none", "formation_energy_with_spin_orbit_eV_per_atom": -1.456, "band_gap_with_spin_orbit_eV": 2.88, "least_direct_gap_with_spin_orbit_eV": 3.04, "dimensions_of_bonding": 3, "is_polar": false, "nearest_neighbours_Å": {"Sn–Cl": 2.45, "Tl–Cl": 3.18, "Rb–Cl": 3.29}, "neighbours": {"Rb": "6 Cl at 3.29 Å", "Tl": "6 Cl at 3.18 Å", "Sn": "6 Cl at 2.45 Å [SnCl₆ octahedron]", "Cl": "1 Sn at 2.45 Å, 1 Tl at 3.18 Å and 1 Rb at 3.29 Å"}, "lowest_mixture_of_other_formulas": [{"formula": "Rb2SnCl6", "space_group": "Fm-3m", "share_of_atoms": 0.5, "formation_energy_eV_per_atom": -1.834, "structure_is_from": "the Materials Project"}, {"formula": "Tl2SnCl6", "space_group": "Fm-3m", "share_of_atoms": 0.5, "formation_energy_eV_per_atom": -1.31, "structure_is_from": "the Materials Project"}], "energy_above_that_mixture_meV_per_atom": 92}, "structure": {"cell": {"a": 7.779, "c": 10.906}, "sites": [["Rb", "2c", "1/3", "2/3", 0.25], ["Tl", "2b", 0, 0, 0], ["Sn", "2d", "2/3", "1/3", 0.25], ["Cl", "12i", 0.0794, 0.4054, 0.6206]], "relaxed_in": "r²SCAN+rVV10", "before_relaxation": {"source": "a calculated one from the Alexandria database", "space_group": "P-31c", "cell": {"a": 7.825, "c": 11.807}, "sites": [["Rb", "2c", "1/3", "2/3", 0.25], ["Tl", "2b", 0, 0, 0], ["Sn", "2d", "2/3", "1/3", 0.25], ["Cl", "12i", 0.0778, 0.4054, 0.628]]}}, "notes_on_the_results": {"notes": ["Through its 6 Cl, Tl shares corners with 6 Sn. Through its 6 Cl, Sn shares corners with 6 Tl. That count leaves out Rb.", "No moments survive from a start with parallel spins.", "The band gap is indirect, from Γ to M. The least direct gap lies at M."], "on_the_method": {"known_error": "On compounds with a large volume per atom in our tests, it missed measured formation enthalpies by 0.06 eV per atom and volumes by 1.7% on average. Its competing phases and elements may have used any of our builds. Put on one zero, their energies agreed within 0.13 meV per atom in nine of ten, but about one magnetic run in fifty ended in another state."}}, "run_times": {"relaxation_and_ground_state": ["The learned potential PET-MAD, first guess at the structure, which DFT may not use (18 atoms): 12 s on 4 vCPUs (Intel Xeon).", "Our DFT code, r²SCAN+rVV10 single point, 2 runs (18 atoms, 18 k-points): 19 s and 35 s (spin-polarised) on 4 vCPUs (Intel Xeon).", "Our DFT code, r²SCAN+rVV10 relaxation, 2 runs (18 atoms): 6 s (18 k-points, 6 steps) and 13 s (81 k-points, 2 steps) on 16 vCPUs.", "Our DFT code, r²SCAN+rVV10 single point with band energies, 2 runs (18 atoms, 3×3×3 k-mesh): 14 s (bands at 33 k-points) and 16 s (bands at 30 k-points) on 16 vCPUs (Intel Xeon).", "Our DFT code, r²SCAN+rVV10+SOC single point with band energies (18 atoms, 18 k-points, bands at 9 k-points): 25 s on 16 vCPUs (Intel Xeon).", "Together these used 24 vCPU-minutes."]}}